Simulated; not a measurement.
{"formula": "BeGeN2", "space_group": "Pna2_1", "property": "surface energy and band edges", "of": {"face": "(1 0 0)", "termination": "BeGeN2, with BeGeN2 at 0.86 Å beneath it as cut"}, "method": {"name": "r²SCAN on a slab, with HSE06 for the band edges that are marked so", "program": "dft", "known_error": "In our tests on ten faces, ionisation energies were on average 0.4 eV off in HSE06 and 0.8 in r²SCAN, and up to 1.1 and 1.7 too low (MgO), and seven faces' affinities 0.3 and 0.4 eV off on average, and up to 0.9 and 1.2; the surface energy is untested."}, "notes": ["The band edges are the crystal's own, and leave out the face's states in the gap.", "The cut breaks 7.0 Be–N (1.79 Å) and 7.0 Ge–N (1.85 Å) bonds per nm², for the two new faces together.", "The slab is bare and stoichiometric. A learned potential (PET-OMat) chose its cut and starting positions, from which r²SCAN relaxed it, with its middle held. A reconstruction may have been missed.", "The remaining notes are on the crystal's structure and ground state.", "The gap in r²SCAN is typically 20 to 30% too narrow, by our tests."], "caution": "Some of these results are doubtful; see the notes after them.", "values": {"surface_energy_J_per_m2": 2.2, "ionisation_energy_eV": 6.2, "electron_affinity_eV": 2.06, "ionisation_energy_hse06_eV": 6.62, "electron_affinity_hse06_eV": 1.59, "gap_at_face_eV": 1.71, "filled_surface_states_above_valence_top_eV": 0.53, "empty_surface_states_below_conduction_bottom_eV": 1.89, "tensile_surface_stress_averaged_over_directions_N_per_m": -1.3, "outer_atoms_move_out_from_slab_middle_A": {"N": -0.06, "Be": -0.28, "Ge": -0.21}}, "structure": {"cell": {"a": 5.144, "b": 5.906, "c": 4.838}, "sites": [["Be", "4a", 0.0803, 0.1251, 0], ["Ge", "4a", 0.09, 0.6246, -0.0002], ["N", "4a", 0.0739, 0.1171, 0.366], ["N", "4a", 0.0892, 0.6326, 0.3856]], "relaxed_in": "r²SCAN", "starting_structure": "a calculated one from the Materials Project", "slab": {"atoms": 48, "thickness_A": 15.4, "surface_cell": {"a": 4.84, "b": 5.91, "gamma": 90.0}}}, "ground_state": {"method": "r²SCAN", "program": "dft", "energy_above_hull_meV_per_atom": 0, "magnetic_order": "none"}, "notes_on_the_results": {"notes": ["The face's states suggest that broken Ge–N bonds are left dangling, and a face that rebonds can have a far lower energy and other band edges."]}, "run_times": {"this_property": ["The learned potential PET-OMat, first guess at the structure, which DFT may not use (16 atoms): 13 s on 4 vCPUs (AMD EPYC).", "The learned potential PET-OMat, screening and relaxations of candidate slabs, 4 runs (at most 128 atoms): from 49 s (1 face) to 6.7 min (13 faces) on 16 vCPUs, summing to 10 min.", "r²SCAN relaxation in a fixed cell, 6 runs (cell with vacuum): from 14 s (32 atoms, 12 k-points, 6 steps) to 44 s (80 atoms, 12 k-points, 7 steps) on 16 vCPUs (AMD EPYC), summing to 2.6 min.", "r²SCAN single point, 8 runs: from 11 s (16 atoms, 105 k-points) to 39 s (32 atoms, 20 k-points, cell with vacuum) on 4 vCPUs (AMD EPYC), summing to 3.1 min.", "r²SCAN single point, 7 runs: from 16 s (48 atoms, 15 k-points, cell with vacuum) to 4.1 min (80 atoms, 84 k-points, cell with vacuum) on 16 vCPUs (AMD EPYC), summing to 6.6 min.", "r²SCAN single point with band energies, 3 runs (cell with vacuum): from 45 s (48 atoms, 20 k-points, bands at 38 k-points) to 66 s (80 atoms, 15 k-points, bands at 22 k-points) on 16 vCPUs (AMD EPYC), summing to 2.6 min.", "r²SCAN single point with band energies, 2 runs (16 atoms, bands at 1 k-point): 6 s (36 k-points) and 8 s (54 k-points) on 4 vCPUs (AMD EPYC).", "HSE06 single point (16 atoms, 36 k-points): 8 s on 16 vCPUs (AMD EPYC).", "HSE06 single point, 3 runs (cell with vacuum): from 1.7 min (32 atoms, 9 k-points) to 4.8 min (48 atoms, 6 k-points) on 16 vCPUs (AMD EPYC), summing to 8.2 min.", "Together these used 8.4 vCPU-hours.", "These runs were for 4 cuts of its faces together."]}}